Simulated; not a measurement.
{"formula": "BS2", "space_group": "P2_1/c", "property": "point defect", "of": {"defect": "As on S's site", "site": ["S", "4e", 0.3886, 0.7393, 0.7845]}, "method": {"name": "HSE06 supercell at one k-point, with the atoms held where r²SCAN+rVV10 left them after a search in PBEsol, and corrected for its size", "program": "VASP 6.6.1, with our DFT code for the band gap and the permittivities, and pydefect 0.10.1 for the correction"}, "notes": ["Charges from +1 to −1 were calculated, in a supercell of 72 atoms whose images lie 10.5 Å apart. There, at one mean-value k-point, away from Γ, VASP relaxed twelve defect structures with PBEsol, and then, with r²SCAN+rVV10, the best at each charge that the defect held. A relaxation stops, often at its first step in the second functional, once it is predicted to gain under 4 meV more in the first or 8 meV in the second, and that gain is counted. One that runs out of steps may have up to 50 meV left. The size correction (after Kumagai and Oba) uses a static permittivity of 2.9 to 6.7 by axis. Of three sites it is on the one that is lowest at a charge of −1, by 0.82 and 0.83 eV in PBEsol. Its other charges were started only there, and on another site its levels may differ. Of the four sites that S has, only three were calculated.", "Only the nearest neighbours are listed, so longer bonds may be left out.", "The remaining notes are on the crystal's structure and ground state.", "The gap in r²SCAN+rVV10 is typically 20 to 30% too narrow, by our tests."], "caution": "Some of these results are doubtful; see the notes after them.", "structure": {"cell": {"a": 6.806, "b": 10.544, "c": 7.683, "beta": 117.68}, "sites": [["B", "4e", 0.02, 0.1344, 0.2516], ["B", "4e", 0.1728, 0.6334, 0.7655], ["S", "4e", 0.0832, 0.1977, 0.759], ["S", "4e", 0.2451, 0.5857, 0.2753], ["S", "4e", 0.245, 0.0329, 0.2728], ["S", "4e", 0.3886, 0.7393, 0.7845]], "relaxed_in": "r²SCAN+rVV10", "starting_structure": "a calculated one from the Materials Cloud three-dimensional crystals database, as copied in the data set Massive Atomic Diversity"}, "values": {"host_band_gap_eV": 3.27, "stable_charges": [1, 0, -1], "transition_levels": [{"charges": "+1/0", "above_valence_band_eV": 0.57, "below_conduction_band_eV": 2.7}, {"charges": "0/-1", "above_valence_band_eV": 2.21, "below_conduction_band_eV": 1.06}]}, "ground_state": {"method": "r²SCAN+rVV10", "program": "our DFT code", "energy_above_hull_meV_per_atom": 0, "magnetic_order": "none"}, "notes_on_the_results": {"notes": ["VASP then ran HSE06 on three of the defect's structures and on the perfect cell, with the atoms held. Those are the states that were stable in r²SCAN or might become so, and the hybrid hasn't tested any other charge. The valence-band top is the perfect cell's highest level, moved by r²SCAN's step from its k-point to the true top, and the gap of 3.3 eV is HSE06's by our DFT code.", "As the Fermi level rises through the gap, the defect's charge goes from +1 to 0, then −1. (+1/0) lies 0.57 eV above the valence-band top and 2.70 eV below the conduction-band bottom. (0/−1) lies 2.21 eV above the valence-band top and 1.06 eV below the conduction-band bottom.", "Counting from the valence-band top, the study from r²SCAN+rVV10's energies, in the same gap, has (+1/0) at 0.53 eV; (0/−1) at 2.14 eV.", "At a charge of −1, it has 1 B at 1.93 Å and 1 S at 2.25 Å, where S had 1 B at 1.80 Å and 1 S at 2.07 Å. At a charge of 0, with one unpaired electron and 65% of the atoms' spin on one As, it has 1 B at 2.00 Å and 1 S at 2.21 Å, where S had 1 B at 1.80 Å and 1 S at 2.07 Å. At a charge of +1, it has 1 B at 2.06 Å and 1 S at 2.19 Å, where S had 1 B at 1.80 Å and 1 S at 2.07 Å, and lies 0.3 Å off the site, and one S atom has moved 1.3 Å towards the defect's site.", "HSE06 often makes so wide a gap too narrow, by a few tenths of an eV or, in the widest, by over 2 eV, so levels may lie further from one edge or both than is given, and one just inside the true gap may be missed."], "on_the_method": {"known_error": "Only two deep acceptors' levels were checked, which were 0.06 and 0.13 eV deeper than measured."}}, "run_times": {"this_property": ["Our DFT code, r²SCAN single point (24 atoms, 24 k-points): 14 s on 4 vCPUs (AMD EPYC).", "Our DFT code, r²SCAN single point (24 atoms, 90 k-points): 12 s on 16 vCPUs (AMD EPYC).", "Our DFT code, r²SCAN single point with band energies, 3 runs (24 atoms, 24 k-points): from 9 s (bands at 43 k-points) to 16 s (bands at 73 k-points) on 16 vCPUs (AMD EPYC), summing to 35 s.", "Our DFT code, HSE06 single point with band energies (24 atoms, 24 k-points, bands at 3 k-points): 82 s on 32 vCPUs (AMD EPYC).", "Our DFT code, r²SCAN single point with band energies (24 atoms, 48 k-points, bands at 4 k-points): 9 s on 16 vCPUs (AMD EPYC).", "Our DFT code, r²SCAN DFPT Γ-point phonons, permittivity and Born charges with their ground state (24 atoms, 32 k-points, further k-points of its own for the field's response): 64 s on 16 vCPUs (AMD EPYC).", "pydefect, finite-size charge corrections, 13 runs: 2 to 4 s each on 4 vCPUs (AMD EPYC), summing to 35 s.", "Its runs, timed or not, include those on the perfect crystal, and the semilocal search for the defect's structures."]}}